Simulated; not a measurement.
{"formula": "KZnF3", "space_group": "Pm-3m", "property": "Seebeck coefficient against doping and temperature", "of": {"carriers": "electrons"}, "method": {"name": "Boltzmann equation at a constant relaxation time, on HSE06's bands with spin–orbit coupling, as our own script fitted them to its levels and r²SCAN's", "program": "The DFT code and BoltzTraP2 26.3.1", "known_error": "In our only tests with gaps over 1 eV in r²SCAN, on three oxides and TiCoSb, whose gaps reach 2.2 eV, it fell short of all 14 measured coefficients, typically by a third."}, "notes": ["BoltzTraP2 interpolated the bands from 121 k-points that symmetry leaves distinct, and misses further points near the edges by about 2 meV.", "Each mass is that of one parabolic band with as many electrons and the same conductivity or Seebeck coefficient.", "While one sign of carrier conducts, the coefficient depends on how the relaxation time changes with energy, and not on its length. The second set of values has scattering in proportion to the density of states, which in doped crystals missed measurements by more, nearly always falling short, and sometimes had the wrong sign.", "The highest power factor is sought among the dopings of 10¹⁷ to 10²¹ per cm³ that give the coefficient the carriers' own sign, and leave the Fermi level within 0.5 eV of the gap.", "Doping only moves the Fermi level in the static crystal's bands, which is crude at 10²¹ per cm³. Phonon drag and polarons are left out, and whether the crystal can be so doped or so heated isn't calculated.", "The remaining notes are on the crystal's structure and ground state.", "The gap of a halide in r²SCAN is typically 25 to 35% too narrow, by our tests."], "caution": "Some of these results are doubtful; see the notes after them.", "values": {"net_doping_per_cm3": [1e+18, 1e+19, 1e+20, 1e+21], "seebeck_coefficient_microvolt_per_K": {"300 K": [-394, -204, -63, null], "600 K": [-483, -288, -116, null], "900 K": [-536, -340, -157, null]}, "seebeck_coefficient_with_scattering_by_density_of_states_microvolt_per_K": {"300 K": [-345, -162, -42, null], "600 K": [-436, -243, -83, null], "900 K": [-489, -293, -118, null]}, "conductivity_over_relaxation_time_1e18_per_ohm_m_s": {"300 K": [0.061, 0.61, 5.9, null], "600 K": [0.06, 0.6, 5.9, null], "900 K": [0.059, 0.59, 5.8, null]}, "fermi_level_above_the_conduction_band_bottom_eV": {"300 K": [-0.05, 0.02, 0.17, null], "600 K": [-0.16, -0.03, 0.15, null], "900 K": [-0.29, -0.1, 0.13, null]}, "conductivity_mass_in_electron_masses": {"300 K": [0.46, 0.47, 0.48, null], "600 K": [0.47, 0.47, 0.48, null], "900 K": [0.48, 0.48, 0.49, null]}, "seebeck_mass_in_electron_masses": {"300 K": [0.46, 0.46, 0.46, null], "600 K": [0.46, 0.46, 0.47, null], "900 K": [0.46, 0.46, 0.47, null]}, "highest_power_factor_over_relaxation_time_1e10_W_per_m_K2_s": {"300 K": 2.8, "600 K": 8.0, "900 K": 14}, "doping_at_that_power_factor_per_cm3": {"300 K": 3e+19, "600 K": 8e+19, "900 K": 1e+20}, "seebeck_coefficient_at_that_power_factor_microvolt_per_K": {"300 K": -130, "600 K": -130, "900 K": -133}, "gap_of_these_bands_eV": 6.35}, "structure": {"cell": {"a": 4.046}, "sites": [["K", "1a", 0, 0, 0], ["Zn", "1b", 0.5, 0.5, 0.5], ["F", "3c", 0, 0.5, 0.5]], "relaxed_in": "r²SCAN", "starting_structure": "a measured one from the Crystallography Open Database"}, "ground_state": {"method": "r²SCAN", "program": "dft", "energy_above_hull_meV_per_atom": 0, "magnetic_order": "none"}, "notes_on_the_results": {"notes": ["The bands are r²SCAN's, corrected by a fit to HSE06's own levels at 58 k-points. Near the edges the fit misses a point that is left out of it by about 1 meV, on average.", "The bands have a gap of 6.35 eV, against a gap of 4.63 eV in r²SCAN with spin–orbit coupling.", "Within 0.3 eV of their bottom, the conduction bands have minima at Γ (one valley).", "A null Seebeck coefficient at one doping is where the Fermi level would lie over 0.5 eV beyond the gap, which wasn't calculated."]}, "run_times": {"this_property": ["r²SCAN+SOC single point with band energies, 5 runs (5 atoms, 128 k-points): from 7 s (bands at 35 k-points) to 15 s (bands at 103 k-points) on 4 vCPUs, summing to 45 s.", "Gaussian-process model of a hybrid's correction to the bands, 3 runs: 1 to 2 s each on 4 vCPUs (AMD EPYC), summing to 5 s.", "HSE06+SOC single point with band energies, 2 runs (5 atoms, 5×5×5 k-mesh, light settings): 21 s (bands at 20 k-points) and 25 s (bands at 28 k-points) on 16 vCPUs (AMD EPYC).", "BoltzTraP2, band interpolation and Boltzmann transport (5 atoms, 3 bands, 121 irreducible k-points): 7 s on 4 vCPUs (AMD EPYC).", "BoltzTraP2, band interpolation and search for valleys (5 atoms, 3 bands, 121 irreducible k-points): 4 s on 4 vCPUs (AMD EPYC).", "Together these used 16 vCPU-minutes."]}}